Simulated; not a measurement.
{"title": "On fluorinated monoclinic ZrO₂(-111), with 18.0 F per nm², one Zr atom takes 1 Cl in exchange for the surface's halide", "sort": "ligand exchange", "process": "A model of a step in thermal atomic layer etching. Materials and reagents are varied systematically, so this pair needn't be a known or workable etch.", "surface": "fluorinated monoclinic ZrO₂(-111), with 18.0 F per nm². The reacting atom is one of the top Zr atoms, chosen for its bonds to F. As prepared it has 5 F and 3 O as neighbours, of which 1 F is terminal. But the starting surface here is a rebuilt form that a search found, 0.85 eV below the prepared one in r²SCAN+rVV10, in which the Zr atom has already come out onto the surface, 6.4 Å from its site, and has 6 F as neighbours. An O and an F have also traded sites 8 Å from that atom, which gives 0.2 eV of that gain.", "notation": "Each energy is that of its equation's right side less the left, so it's negative where energy is released. What isn't in square brackets is a gas.", "series": [{"series": "On fluorides and fluorinated surfaces, a metal atom takes 1 Cl in exchange for the surface's halide", "what_changes": "the surface", "here": "fluorinated monoclinic ZrO₂(-111), with 18.0 F per nm²"}, {"series": "On fluorinated monoclinic ZrO₂(-111), with 18.0 F per nm², one Zr atom takes 1 of an anionic ligand in exchange for the surface's halide", "what_changes": "the ligand", "here": "Cl"}, {"series": "On fluorinated monoclinic ZrO₂(-111), with 18.0 F per nm², one Zr atom takes one Cl after another", "what_changes": "their number", "here": 1}], "method": {"slab": "The slab was cut from the bulk crystal, with 3 trilayers, of which the lowest is held. Some of the top layer's O were each exchanged for two F, at places that were sought with the learned potential PET-MAD and ranked in r²SCAN+rVV10. That layer is an oxyfluoride, with about a quarter of the F below the surface. Its back has the same ending, which is held too. For this record DFT relaxed all but the 48 held atoms of the slab's 132 (Zr₃₆O₄₈F₄₈), in a periodic cell of 11.97 by 12.18 Å at 114° (1.33 nm²) that is 30 Å high.", "dft": "Plane-wave PAW DFT in our DFT code, with a cutoff of 570 eV (around which the plane waves fade out), the Γ point alone, Gaussian smearing of 0.02 eV and a dipole correction. Each gas is one molecule in a box, at the same cutoff. Structures were converged on r²SCAN+rVV10's own forces, to 0.03 eV/Å unless a doubt says otherwise, by our optimiser, in which a learned potential only chooses the next point. Each energy is then a single point with a search for lower electronic states, magnetic ones included. The values in HSE06-D3(BJ), rev-vdW-DF2, RPBE and ωB97M-V are such single points on r²SCAN+rVV10's structures, and not those methods' own minima or saddles. RPBE has no dispersion term, so can put a state that dispersion binds, as it does a large adsorbed molecule, far too high.", "search": "Each changed surface was searched with the potential PET-MAD-S 1.6, learned from r²SCAN without spin, with D3(BJ) added, in 576 to 768 relaxations from random starts, short hot dynamics, ligands placed anew and hops of anions. Only forms in which every ligand is whole and bonded to the reacting atom, and no other metal atom has moved by over 1.6 Å, were counted. Those counts include a deeper search, from new starts and with more moves of anions, for the starting surface, the surface with 1 Cl on its Zr atom and 1 F fewer and the surface without its Zr atom and 4 F. The prepared surface stays the start unless DFT puts another form over 0.1 eV lower. A further search began from a form of the state before that DFT had relaxed. The vacancy was also searched without the limit on moves, which found nothing over 0.1 eV below the given form. More starts were then made from these states' forms and their relatives' (with other ligands, or more or fewer, on this slab or a like one), and most were first relaxed and ranked with a second learned potential. Such a start led DFT to the given form of [the starting surface], [the surface with 1 Cl on its Zr atom and 1 F fewer] and [the surface without its Zr atom and 4 F]. This record's counts and times leave out that ranking, and the starts that weren't kept. Molecules' shapes and spins were searched with the learned potential OrbMol-v2. DFT relaxed the lowest one or few of each, and its own lowest is given. A lower form may exist."}, "known_errors": ["This sort missed our check against the temperatures at which chlorosilanes and TiCl₄ begin to etch fluoride powders, which tests only an order. Over 17 cases, the energy of an atom's whole removal from one flat face in r²SCAN+rVV10 put 28 of 38 like pairs (74%) in the measured order, where the mark was 75% and chance gives 50%. Those cases rest on seven slabs, and no other ligand or sort of surface was tested.", "A search with twice the effort and another seed led DFT to a form of one of the changed surfaces over 0.1 eV lower in 11 of 46 repeated cases (by up to 1.33 eV). Those repeats were made without any deeper search. On halides, slabs with 1.5 to 2.1 times the atoms changed 12 cases' energies by 0.076 eV on average (2.1% of their mean size), and by at most 0.22. VASP, on the same structures and where it found the same total moments, changed 26 cases' energies by 0.035 eV on average (1.3% of their mean size), and by at most 0.18. A finer k-mesh changed 24 cases' energies by 0.007 eV on average (0.2% of their mean size), and by at most 0.08.", "With two or more ligands on the atom, one search alone can miss a far lower form. ", "Molecules and crystals passed our check of the changes between like cases, against measured or tabulated enthalpies, which include the vibrations that these energies lack. r²SCAN+rVV10's mean errors, with their shares of the enthalpies' mean size, were 0.17 eV (5%) for 19 sublimations of halides, 0.10 eV (9%) for 13 gaseous dimers and adducts, 0.31 eV (33%) for 9 gas reactions that each exchange two to four F for Cl (half of it from InF₃ alone) and 0.33 eV (35%) for 4 reactions that form gaseous acetylacetonates. In the first two groups its values mostly lie above the enthalpies. On r²SCAN+rVV10's structures the four shares were 4, 8, 50 and 52% in HSE06-D3(BJ); 11, 10, 39 and 46% in rev-vdW-DF2; 43, 42, 41 and 53% in RPBE; 4, 5, 35 and 24% in ωB97M-V.", "Energies are electronic ones, extrapolated to no smearing, with no zero-point, thermal or entropy terms and no spin–orbit coupling. They hold for this slab and coverage, and the slab's size wasn't varied for this case.", "These are differences between minima. No barrier was calculated, nor any decomposition of the ligands, and each gas is the one written molecule, though some would condense or form larger ones."], "values": [{"quantity": "energy to take up the last ligand from its acid", "definition": "[the starting surface] + HCl → [the surface with 1 Cl on its Zr atom and 1 F fewer] + HF", "eV": {"r²SCAN+rVV10": 0.23, "HSE06-D3(BJ)": 0.15, "rev-vdW-DF2": 0.26, "RPBE": 0.33, "ωB97M-V": 0.23}, "agreement": "The 4 methods with dispersion agree on the sign, and span 0.11 eV, or 48% of r²SCAN+rVV10's value. RPBE, without dispersion, has the same sign as r²SCAN+rVV10."}, {"quantity": "energy for the atom to leave with its ligands", "definition": "[the surface with 1 Cl on its Zr atom and 1 F fewer] → [the surface without its Zr atom and 4 F] + ZrF₃Cl", "eV": {"r²SCAN+rVV10": 2.63, "HSE06-D3(BJ)": 2.46, "rev-vdW-DF2": 2.06, "RPBE": 0.79, "ωB97M-V": 2.69}, "agreement": "The 4 methods with dispersion agree on the sign, and span 0.63 eV, or 24% of r²SCAN+rVV10's value. RPBE, without dispersion, has the same sign as r²SCAN+rVV10."}, {"quantity": "energy for the atom to leave as its plain halide", "definition": "[the starting surface] → [the surface without its Zr atom and 4 F] + ZrF₄", "eV": {"r²SCAN+rVV10": 2.66, "HSE06-D3(BJ)": 2.46, "rev-vdW-DF2": 2.09, "RPBE": 0.89, "ωB97M-V": 2.71}, "agreement": "The 4 methods with dispersion agree on the sign, and span 0.62 eV, or 23% of r²SCAN+rVV10's value. RPBE, without dispersion, has the same sign as r²SCAN+rVV10."}, {"quantity": "energy of the whole removal from this site", "definition": "[the starting surface] + HCl → [the surface without its Zr atom and 4 F] + ZrF₃Cl + HF", "eV": {"r²SCAN+rVV10": 2.85, "HSE06-D3(BJ)": 2.61, "rev-vdW-DF2": 2.33, "RPBE": 1.12, "ωB97M-V": 2.92}, "agreement": "The 4 methods with dispersion agree on the sign, and span 0.59 eV, or 21% of r²SCAN+rVV10's value. RPBE, without dispersion, has the same sign as r²SCAN+rVV10."}, {"quantity": "energy to take up the last ligand from another reagent", "definition": "[the starting surface] + SiCl₄ → [the surface with 1 Cl on its Zr atom and 1 F fewer] + SiFCl₃", "eV": {"r²SCAN+rVV10": -0.32, "HSE06-D3(BJ)": -0.29, "rev-vdW-DF2": -0.22, "RPBE": -0.13, "ωB97M-V": -0.29}, "agreement": "The 4 methods with dispersion agree on the sign, and span 0.10 eV, or 31% of r²SCAN+rVV10's value. RPBE, without dispersion, has the same sign as r²SCAN+rVV10."}, {"quantity": "energy of the whole removal from this site by that reagent", "definition": "[the starting surface] + SiCl₄ → [the surface without its Zr atom and 4 F] + ZrF₃Cl + SiFCl₃", "eV": {"r²SCAN+rVV10": 2.31, "HSE06-D3(BJ)": 2.18, "rev-vdW-DF2": 1.85, "RPBE": 0.66, "ωB97M-V": 2.4}, "agreement": "The 4 methods with dispersion agree on the sign, and span 0.55 eV, or 24% of r²SCAN+rVV10's value. RPBE, without dispersion, has the same sign as r²SCAN+rVV10."}], "states": {"about": "All of these are r²SCAN+rVV10's, unless a key names another method. An atom's number is its place in the cell, and a bonded neighbour is any atom within about 1.3 times the sum of the covalent radii. A slab's gap and edges are those of the whole thin slab at its k-points, surface states and underside included, so they aren't the material's own. Where a molecule has no bound empty level, its LUMO is a state of its box. The dipole is the whole cell's, and is positive where its positive end is on top. Numbers differ from state to state. Positions are those of the reacting atom, its ligands and their bonded neighbours, or of the atoms around a vacancy, with the vacuum along +z.", "each": [{"state": "the starting surface", "formula": "Zr₃₆O₄₈F₄₈", "other_starts_relaxed_by_dft_lie_higher_by_eV": [0.19, 0.33, 0.33, 0.37, 0.37, 0.43, 0.43, 0.85], "bonded_neighbours_Å": {"Zr112": "F128 1.89, F131 1.89, F95 1.90, F124 2.22, F130 2.22, F127 2.24"}, "bonds_that_tie_it_to_the_surface_Å": {"Zr112": [2.22, 2.22, 2.24]}, "bader_charges_e": {"Zr112": 2.82}, "gap_eV": {"r²SCAN+rVV10": 4.6, "HSE06-D3(BJ)": 5.74}, "band_edges_from_the_vacuum_eV": {"r²SCAN+rVV10": {"highest_filled": -9.79, "lowest_empty": -5.18}, "HSE06-D3(BJ)": {"highest_filled": -10.65, "lowest_empty": -4.91}}, "dipole_e_Å": -0.2, "positions_Å": "F95 0.27 -3.77 18.82; Zr112 -0.48 -2.16 18.16; F124 -1.20 -0.70 16.65; F127 0.88 -2.41 16.40; F128 -1.99 -1.82 19.26; F130 -1.85 -3.40 16.92; F131 0.73 -0.84 18.77"}, {"state": "the surface with 1 Cl on its Zr atom and 1 F fewer", "formula": "Zr₃₆O₄₈ClF₄₇", "other_starts_relaxed_by_dft_lie_higher_by_eV": [0.19, 0.2, 0.37, 0.37, 0.45, 1.03, 1.14, 1.39, 1.4], "bonded_neighbours_Å": {"Zr111": "F127 1.88, F130 1.89, F129 2.21, F123 2.22, F126 2.23, Cl132 2.36"}, "bonds_that_tie_it_to_the_surface_Å": {"Zr111": [2.21, 2.22, 2.23]}, "ligands'_bonds_to_metal_atoms_Å": ["Cl: Cl132–Zr111 2.36"], "rise_from_its_starting_place_Å": 0.0, "bader_charges_e": {"Zr111": 2.74, "Cl132": -0.62}, "gap_eV": {"r²SCAN+rVV10": 3.58, "HSE06-D3(BJ)": 4.54}, "band_edges_from_the_vacuum_eV": {"r²SCAN+rVV10": {"highest_filled": -8.8, "lowest_empty": -5.22}, "HSE06-D3(BJ)": {"highest_filled": -9.48, "lowest_empty": -4.94}}, "dipole_e_Å": -0.23, "positions_Å": "Zr111 -0.47 -2.16 18.16; F123 -1.20 -0.71 16.64; F126 0.87 -2.40 16.40; F127 -1.98 -1.79 19.23; F129 -1.83 -3.39 16.92; F130 0.70 -0.79 18.72; Cl132 0.48 -4.09 19.11"}, {"state": "HCl", "formula": "HCl", "bonded_neighbours_Å": {"H1": "Cl2 1.28"}, "bader_charges_e": {"H1": 0.29, "Cl2": -0.29}}, {"state": "HF", "formula": "HF", "bonded_neighbours_Å": {"H1": "F2 0.92"}, "bader_charges_e": {"H1": 0.72, "F2": -0.72}}, {"state": "the surface without its Zr atom and 4 F", "formula": "Zr₃₅O₄₈F₄₄", "other_starts_relaxed_by_dft_lie_higher_by_eV": [0.06, 0.09, 0.1, 0.12, 0.15, 1.17, 1.21, 1.3, 1.33, 1.37], "bonded_neighbours_Å": {"F123": "Zr105 1.89", "F126": "Zr111 1.89", "F121": "Zr102 1.89", "Zr105": "F123 1.89, F99 2.23, O92 2.12, O109 2.15, O89 2.19, O86 2.23, O79 2.25", "F124": "Zr106 1.90", "Zr112": "F127 1.88, F117 2.12, F100 2.24, F114 2.41, O85 2.06, O109 2.15, O89 2.16", "Zr106": "F124 1.90, F119 2.19, O88 2.11, O108 2.13, O85 2.16, O91 2.25, O80 2.30"}, "gap_eV": {"r²SCAN+rVV10": 4.55, "HSE06-D3(BJ)": 5.69}, "dipole_e_Å": 0.01, "positions_Å": "Zr105 8.45 9.46 14.56; Zr106 14.61 13.20 14.60; Zr112 11.37 10.92 15.24; F121 5.50 10.90 16.69; F123 8.24 9.57 16.44; F124 14.81 12.93 16.47; F126 4.81 7.33 17.01"}, {"state": "ZrF₃Cl", "formula": "ZrClF₃", "bonded_neighbours_Å": {"Zr1": "F3 1.89, F2 1.89, F4 1.89, Cl5 2.35"}, "bader_charges_e": {"Zr1": 2.67, "F2": -0.68, "F3": -0.68, "F4": -0.68, "Cl5": -0.63}, "homo_lumo_gap_eV": {"r²SCAN+rVV10": 6.4, "HSE06-D3(BJ)": 7.4}, "positions_Å": "Zr1 8.05 7.89 7.86; F2 6.48 6.85 8.05; F3 9.53 6.72 7.70; F4 7.91 8.92 6.28; Cl5 8.32 9.29 9.72"}, {"state": "ZrF₄", "formula": "ZrF₄", "bonded_neighbours_Å": {"Zr1": "F5 1.90, F3 1.90, F2 1.90, F4 1.90"}, "bader_charges_e": {"Zr1": 2.75, "F5": -0.69}}, {"state": "SiCl₄", "formula": "SiCl₄", "bonded_neighbours_Å": {"Si1": "Cl3 2.02, Cl2 2.02, Cl5 2.02, Cl4 2.02"}, "bader_charges_e": {"Si1": 3.03, "Cl5": -0.76}}, {"state": "SiFCl₃", "formula": "SiCl₃F", "bonded_neighbours_Å": {"Si1": "F2 1.57, Cl3 2.01, Cl4 2.01, Cl5 2.01"}, "bader_charges_e": {"Si1": 3.14, "F2": -0.86, "Cl5": -0.76}}]}, "run_times": ["r²SCAN+rVV10 relaxation in our DFT code, with the learned potential PET-MAD choosing the steps, 40 runs (127 to 132 atoms): 41 to 286 s each on 16 vCPUs (AMD EPYC, AMD EPYC 9755, Intel Xeon, Intel Xeon Platinum 8488C).", "r²SCAN+rVV10 single point in our DFT code, with a search for lower electronic states, 40 runs (127 to 132 atoms): 79 to 359 s each on 16 vCPUs (AMD EPYC, AMD EPYC 9755, Intel Xeon, Intel Xeon 6975P-C, Intel Xeon Platinum 8488C).", "search for low forms with the learned potential PET-MAD and D3(BJ), 8 runs (127 to 132 atoms): 1,340 to 5,855 s each on 16 vCPUs (AMD EPYC, Intel Xeon).", "search for low forms with the learned potential PET-MAD and D3(BJ), 3 runs (132 atoms): 2,496 to 4,368 s each on 32 vCPUs (AMD EPYC, Intel Xeon).", "rev-vdW-DF2 single point in our DFT code, with a search for lower electronic states, 4 runs (127 to 132 atoms): 92 to 159 s each on 16 vCPUs (AMD EPYC 9755).", "RPBE single point in our DFT code, with a search for lower electronic states, 4 runs (127 to 132 atoms): 77 to 87 s each on 16 vCPUs (AMD EPYC 9755).", "HSE06-D3(BJ) single point in our DFT code, with a search for lower electronic states, 4 runs (127 to 132 atoms): 18 to 20 s each on one H100.", "ωB97M-V single point in our DFT code, with a search for lower electronic states, 4 runs (127 to 132 atoms): 46 to 52 s each on one H100.", "search for a molecule's low forms with the learned potential OrbMol-v2, 6 runs (2 to 5 atoms): 9 to 18 s each on 8 vCPUs (AMD EPYC, Intel Xeon).", "r²SCAN+rVV10 relaxation of a molecule in our DFT code, with the learned potential OrbMol-v2 choosing the steps, 6 runs (2 to 5 atoms): 12 to 17 s each on 16 vCPUs (AMD EPYC).", "r²SCAN+rVV10 single point of a molecule in our DFT code, with a search for lower electronic states, 6 runs (2 to 5 atoms): 31 to 48 s each on 8 vCPUs (AMD EPYC).", "rev-vdW-DF2 single point of a molecule in our DFT code, with a search for lower electronic states, 6 runs (2 to 5 atoms): 18 to 26 s each on 8 vCPUs (AMD EPYC).", "RPBE single point of a molecule in our DFT code, with a search for lower electronic states, 6 runs (2 to 5 atoms): 9 to 12 s each on 8 vCPUs (AMD EPYC).", "HSE06-D3(BJ) single point of a molecule in our DFT code, with a search for lower electronic states, 4 runs (2 to 5 atoms): 17 to 28 s each on 8 vCPUs (AMD EPYC).", "ωB97M-V single point of a molecule in our DFT code, with a search for lower electronic states, 4 runs (2 to 5 atoms): 60 to 99 s each on 8 vCPUs (AMD EPYC).", "HSE06-D3(BJ) single point of a molecule in our DFT code, with a search for lower electronic states, 2 runs (5 atoms): 11 to 12 s each on one H200.", "ωB97M-V single point of a molecule in our DFT code, with a search for lower electronic states, 2 runs (5 atoms): 14 s each on one H200."]}